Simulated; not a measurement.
{"formula": "Sr2YAg5S6", "space_group": "C2/m", "property": "infrared spectrum", "method": {"name": "r²SCAN, from the harmonic vibrations at Γ and the Born charges", "program": "dft", "known_error": "In our tests of r²SCAN on 200 measured infrared and Raman lines of 41 crystals, half of the frequencies were within 1.6% and nine in ten within 7%, soft ones worst, but no intensity was compared with a measurement."}, "notes": ["By symmetry, the optical modes are 12Ag + 6Bg, seen in Raman spectra alone; and 7Au + 14Bu, seen in infrared spectra alone.", "Only a few kinds of bond are examined in naming a mode's motion, so it may also stretch others.", "The lines are at their harmonic, transverse frequencies. Stability away from Γ wasn't calculated. Intensities are areas, averaged over directions and for a mole of the formula as it's written. A relative one has the largest as 100, and is null where symmetry forbids the line. Brackets give the direction of the field that is absorbed. Only the main shares of the kinetic energy are given.", "The remaining notes are on the crystal's structure and ground state.", "r²SCAN puts Cu's and Ag's filled d levels too high, so such a compound's gap is typically 0.6 to 1.1 eV too narrow, and can close."], "caution": "Some of these results are doubtful; see the notes after them.", "values": {"infrared_active_lines": 21, "strongest_line_cm-1": 178, "its_intensity_km_per_mol": 1023, "total_intensity_km_per_mol": 4299, "highest_polar_longitudinal_frequency_cm-1": 341, "lines": [{"frequency_cm-1": 24, "symmetry": "Au (∥ b)", "relative_intensity": 0, "raman_active": false, "kinetic_energy": "Ag 85%"}, {"frequency_cm-1": 35, "symmetry": "Bg", "relative_intensity": null, "raman_active": true, "kinetic_energy": "Ag 77%"}, {"frequency_cm-1": 36, "symmetry": "Bu (⊥ b)", "relative_intensity": 0, "raman_active": false, "kinetic_energy": "Ag 78%"}, {"frequency_cm-1": 49, "symmetry": "Bg", "relative_intensity": null, "raman_active": true, "kinetic_energy": "Ag 92%"}, {"frequency_cm-1": 49, "symmetry": "Ag", "relative_intensity": null, "raman_active": true, "kinetic_energy": "Ag 93%"}, {"frequency_cm-1": 61, "symmetry": "Ag", "relative_intensity": null, "raman_active": true, "kinetic_energy": "Ag 70%, Sr 19%"}, {"frequency_cm-1": 67, "symmetry": "Au (∥ b)", "relative_intensity": 0, "raman_active": false, "kinetic_energy": "Ag 48%, Y 27%, S 15%"}, {"frequency_cm-1": 72, "symmetry": "Bu (⊥ b)", "relative_intensity": 0, "raman_active": false, "kinetic_energy": "Ag 79%"}, {"frequency_cm-1": 77, "symmetry": "Au (∥ b)", "relative_intensity": 0, "raman_active": false, "kinetic_energy": "Ag 97%"}, {"frequency_cm-1": 78, "symmetry": "Bu (⊥ b)", "relative_intensity": 1, "raman_active": false, "kinetic_energy": "Ag 45%, Sr 31%"}, {"frequency_cm-1": 78, "symmetry": "Ag", "relative_intensity": null, "raman_active": true, "kinetic_energy": "Ag 95%"}, {"frequency_cm-1": 88, "symmetry": "Bg", "relative_intensity": null, "raman_active": true, "kinetic_energy": "Sr 74%, Ag 18%"}, {"frequency_cm-1": 90, "symmetry": "Ag", "relative_intensity": null, "raman_active": true, "kinetic_energy": "Ag 80%, Sr 17%"}, {"frequency_cm-1": 91, "symmetry": "Bu (⊥ b)", "relative_intensity": 0, "raman_active": false, "kinetic_energy": "Ag 84%"}, {"frequency_cm-1": 93, "symmetry": "Au (∥ b)", "relative_intensity": 0, "raman_active": false, "kinetic_energy": "Sr 49%, Y 32%"}, {"frequency_cm-1": 111, "symmetry": "Ag", "relative_intensity": null, "raman_active": true, "kinetic_energy": "Sr 68%, Ag 30%"}, {"frequency_cm-1": 112, "symmetry": "Bu (⊥ b)", "relative_intensity": 11, "raman_active": false, "kinetic_energy": "Sr 45%, Ag 38%"}, {"frequency_cm-1": 113, "symmetry": "Ag", "relative_intensity": null, "raman_active": true, "kinetic_energy": "Sr 85%"}, {"frequency_cm-1": 122, "symmetry": "Bu (⊥ b)", "relative_intensity": 3, "raman_active": false, "kinetic_energy": "Y 57%, Ag 26%, S 15%"}, {"frequency_cm-1": 128, "symmetry": "Bu (⊥ b)", "relative_intensity": 0, "raman_active": false, "kinetic_energy": "Ag 84%"}, {"frequency_cm-1": 140, "symmetry": "Bu (⊥ b)", "relative_intensity": 30, "raman_active": false, "kinetic_energy": "Sr 55%, S 21%, Y 20%"}, {"frequency_cm-1": 147, "symmetry": "Au (∥ b)", "relative_intensity": 26, "raman_active": false, "kinetic_energy": "S 83%", "motion": "stretches Ag–S"}, {"frequency_cm-1": 150, "symmetry": "Bg", "relative_intensity": null, "raman_active": true, "kinetic_energy": "S 84%", "motion": "stretches Ag–S"}, {"frequency_cm-1": 177, "symmetry": "Bu (⊥ b)", "relative_intensity": 85, "raman_active": false, "kinetic_energy": "S 76%", "motion": "stretches Ag–S"}, {"frequency_cm-1": 178, "symmetry": "Au (∥ b)", "relative_intensity": 100, "raman_active": false, "kinetic_energy": "S 69%, Y 25%"}, {"frequency_cm-1": 190, "symmetry": "Ag", "relative_intensity": null, "raman_active": true, "kinetic_energy": "S 90%", "motion": "stretches Ag–S"}, {"frequency_cm-1": 197, "symmetry": "Bg", "relative_intensity": null, "raman_active": true, "kinetic_energy": "S 99%"}, {"frequency_cm-1": 211, "symmetry": "Ag", "relative_intensity": null, "raman_active": true, "kinetic_energy": "S 91%", "motion": "stretches Ag–S"}, {"frequency_cm-1": 215, "symmetry": "Bu (⊥ b)", "relative_intensity": 30, "raman_active": false, "kinetic_energy": "S 87%", "motion": "stretches Ag–S"}, {"frequency_cm-1": 220, "symmetry": "Bg", "relative_intensity": null, "raman_active": true, "kinetic_energy": "S 91%", "motion": "stretches Ag–S"}, {"frequency_cm-1": 222, "symmetry": "Bu (⊥ b)", "relative_intensity": 60, "raman_active": false, "kinetic_energy": "S 64%, Y 32%"}, {"frequency_cm-1": 223, "symmetry": "Au (∥ b)", "relative_intensity": 11, "raman_active": false, "kinetic_energy": "S 92%", "motion": "stretches Ag–S"}, {"frequency_cm-1": 235, "symmetry": "Bu (⊥ b)", "relative_intensity": 46, "raman_active": false, "kinetic_energy": "S 73%, Y 18%", "motion": "stretches Ag–S"}, {"frequency_cm-1": 241, "symmetry": "Ag", "relative_intensity": null, "raman_active": true, "kinetic_energy": "S 98%", "motion": "stretches Ag–S"}, {"frequency_cm-1": 253, "symmetry": "Ag", "relative_intensity": null, "raman_active": true, "kinetic_energy": "S 96%", "motion": "stretches Ag–S"}, {"frequency_cm-1": 259, "symmetry": "Bu (⊥ b)", "relative_intensity": 3, "raman_active": false, "kinetic_energy": "S 95%", "motion": "stretches Ag–S"}, {"frequency_cm-1": 278, "symmetry": "Ag", "relative_intensity": null, "raman_active": true, "kinetic_energy": "S 98%", "motion": "stretches Ag–S"}, {"frequency_cm-1": 299, "symmetry": "Ag", "relative_intensity": null, "raman_active": true, "kinetic_energy": "S 99%", "motion": "stretches Ag–S"}, {"frequency_cm-1": 334, "symmetry": "Bu (⊥ b)", "relative_intensity": 12, "raman_active": false, "kinetic_energy": "S 76%, Ag 23%", "motion": "stretches Ag–S"}]}, "structure": {"cell": {"a": 13.724, "b": 4.048, "c": 11.226, "beta": 96.6}, "sites": [["Ag", "2a", 0, 0, 0], ["Ag", "4i", 0.0122, 0, 0.2509], ["Ag", "4i", 0.3479, 0, 0.0415], ["Sr", "4i", 0.2568, 0, 0.6953], ["Y", "2d", 0, 0.5, 0.5], ["S", "4i", 0.1289, 0, 0.4504], ["S", "4i", 0.1579, 0, 0.1135], ["S", "4i", 0.3998, 0, 0.271]], "relaxed_in": "r²SCAN", "starting_structure": "a calculated one, made by putting other elements into a structure from the Materials Project or the Crystallography Open Database and relaxing it with the learned potential PET-OMat"}, "ground_state": {"method": "r²SCAN", "program": "dft", "energy_above_hull_meV_per_atom": 0, "magnetic_order": "none"}, "notes_on_the_results": {"notes": ["The second strongest line, at 177 cm⁻¹, is 85% as strong as the strongest, so a small error could make them change places.", "The Born charges, as means over directions and each element's atoms, are 0.96 for Ag, 2.75 for Sr, 3.92 for Y and −2.37 for S. A line's dipole needn't follow from the mean Born charges, since their principal values run from 0.37 to 1.29 for Ag, from 2.77 to 4.70 for Y and from −3.02 to −2.03 for S."]}, "run_times": {"this_property": ["r²SCAN DFPT Γ-point phonons, permittivity and Born charges with their ground state (14 atoms, 60 k-points, further k-points of its own for the field's response): 82 s on 16 vCPUs (AMD EPYC)."]}}